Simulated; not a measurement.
{"formula": "CsRhS2", "space_group": "R-3m", "property": "relaxed structure and formation energy", "method": {"name": "r²SCAN", "program": "dft", "known_error": "On compounds other than oxides and halides in our tests, it missed measured formation enthalpies by 0.06 eV per atom and volumes by 1.6% on average. Its competing phases and elements may have used any of our builds. Put on one zero, their energies agreed within 0.13 meV per atom in nine of ten, but about one magnetic run in fifty ended in another state."}, "notes": ["A learned potential took the relaxation's first steps, and DFT finished it. No distortion of lower symmetry was looked for, except any that an order of spins or orbitals brings, so the crystal may be unstable against one.", "The hull is built from a list of measured and predicted phases of these elements, in the same method. Most of those were relaxed by a learned potential and then loosely by DFT, which in a few left the potential's cell as it was.", "In our tests the cohesive energies of 22 transition metals missed by 0.4 eV per atom on average, and a compound carries its elements' errors in proportion.", "The formation energy is relative to bcc Cs, fcc Rh and orthorhombic S₈.", "Our list of phases has no other structure of this formula, so none was compared.", "The gap in r²SCAN is typically 20 to 30% too narrow, by our tests."], "values": {"formation_energy_eV_per_atom": -0.868, "energy_above_hull_meV_per_atom": 17, "cohesive_energy_eV_per_atom": 3.88, "band_gap_eV": 1.26, "gap_is_direct": false, "least_direct_gap_eV": 1.49, "density_g_per_cm3": 5.55, "volume_Å3_per_atom": 22.44, "magnetic_order": "none", "dimensions_of_bonding": 3, "is_polar": false, "nearest_neighbours_Å": {"Rh–S": 2.43, "Cs–S": 3.37}, "neighbours": {"Cs": "6 S at 3.37 Å", "Rh": "6 S at 2.43 Å [RhS₆ octahedron, angles 79 to 101°]", "S": "3 Rh at 2.43 Å and 3 Cs at 3.37 Å"}, "shortest_distances_of_other_pairs_Å": {"Cs–Cs": 3.75, "Rh–Rh": 3.75}, "lowest_mixture_of_other_formulas": [{"formula": "Cs2Rh3S4", "space_group": "Fmmm", "share_of_atoms": 0.409, "formation_energy_eV_per_atom": -0.858, "structure_is_from": "Alexandria"}, {"formula": "CsRh5S8", "space_group": "C2/m", "share_of_atoms": 0.318, "formation_energy_eV_per_atom": -0.709, "structure_is_from": "Alexandria"}, {"formula": "Cs2S2", "space_group": "Immm", "share_of_atoms": 0.273, "formation_energy_eV_per_atom": -1.132, "structure_is_from": "the Materials Project"}], "energy_above_that_mixture_meV_per_atom": 17}, "structure": {"cell": {"a": 3.746, "c": 22.156}, "sites": [["Cs", "3a", 0, 0, 0], ["Rh", "3b", 0, 0, 0.5], ["S", "6c", 0, 0, 0.2168]], "relaxed_in": "r²SCAN", "before_relaxation": {"source": "a calculated one, made by putting other elements into a structure from the Materials Project or the Crystallography Open Database and relaxing it with the learned potential PET-OMat", "space_group": "R-3m", "cell": {"a": 3.773, "c": 22.213}, "sites": [["Cs", "3a", 0, 0, 0], ["Rh", "3b", 0, 0, 0.5], ["S", "6c", 0, 0, 0.2161]]}}, "notes_on_the_results": {"notes": ["Through its 6 S, Rh shares edges with 6 Rh. That count leaves out Cs.", "No moments survive from a start with parallel spins.", "The band gap is indirect, from a point near k = (0.12, 0.01, 1.22) to a point near k = (0.24, 0, 0.76). At their nearest, the two edges' k-points lie 0.26 Å⁻¹ apart. The least direct gap lies at a point near k = (0.22, 0, 0.83). Here k is in the reciprocal axes of the conventional cell."]}, "run_times": {"relaxation_and_ground_state": ["The learned potential PET-MAD, first guess at the structure, which DFT may not use (4 atoms): 14 s on 4 vCPUs (Intel Xeon).", "r²SCAN single point, 2 runs (4 atoms): 7 s (100 k-points, spin-polarised) and 7 s (400 k-points) on 4 vCPUs (Intel Xeon).", "r²SCAN relaxation (4 atoms, 100 k-points, 4 steps): 7 s on 4 vCPUs (Intel Xeon).", "r²SCAN single point with band energies, 3 runs (4 atoms, 100 k-points): from 6 s (bands at 43 k-points) to 8 s (bands at 96 k-points) on 4 vCPUs (Intel Xeon), summing to 21 s.", "Together these used 3.7 vCPU-minutes."]}}